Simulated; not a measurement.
{"formula": "K9O2Br3F", "space_group": "P-3m1", "property": "Bader charges", "method": {"name": "r²SCAN+rVV10, with Bader's analysis of the density", "program": "our DFT code", "known_error": "In our tests on over 100 crystals, our DFT code's and VASP's mean charges of an element differed by 0.01 e in the median, and by about 0.3 e at most, in perchlorates, where our DFT code's match a calculation with all the electrons."}, "notes": ["A Bader charge is not an oxidation state: in a salt it's usually smaller, and in an alloy it also counts how the atoms share the space.", "Our own script averages the atoms' charges, and gives any maximum of the density on a bond between two like atoms of a non-metal or metalloid to those atoms.", "Electrons between the atoms, as in an electride, count as an atom's unless the density has a maximum there."], "values": {"mean_charges_e": {"K": 0.77, "O": -1.53, "Br": -0.99, "F": -0.91}, "mean_basin_volumes_Å3": {"K": 23.4, "O": 21.0, "Br": 52.4, "F": 18.5}}, "structure": {"cell": {"a": 7.388, "c": 9.06}, "sites": [["K", "3e", 0.5, 0, 0], ["K", "6i", 0.1704, 0.8296, 0.327], ["O", "2d", "1/3", "2/3", 0.1701], ["Br", "1a", 0, 0, 0], ["Br", "2d", "1/3", "2/3", 0.6604], ["F", "1b", 0, 0, 0.5]], "relaxed_in": "r²SCAN+rVV10", "starting_structure": "a calculated one from the Alexandria database"}, "ground_state": {"method": "r²SCAN+rVV10", "program": "our DFT code", "energy_above_hull_meV_per_atom": 64, "magnetic_order": "none"}, "notes_on_the_results": {"notes": ["The remaining notes are on the crystal's structure and ground state.", "The ground state's Fermi level lies about 1.1 eV above a gap of about 1.4 eV, with 1 electron between them for every 15 atoms."]}, "run_times": {"this_property": ["Our DFT code, r²SCAN+rVV10 single point with Bader charges (15 atoms, 288 k-points): 30 s on 16 vCPUs (Intel Xeon)."]}}